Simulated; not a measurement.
{"formula": "CaCr(PO4)2", "space_group": "C2/m", "property": "magnetic ordering temperature, exchange couplings and magnons", "method": {"name": "r²SCAN+U (U = 1 eV on Cr) fit to collinear orders' energies, with a classical Monte Carlo", "program": "The DFT code and UppASD 6.0.2", "known_error": "On oxides and fluorides with a U it was mostly too low, and came within a quarter of the measured ordering temperature for 7 of 9 in our first test but only 1 of 11 in a second, where it gave 0.1 to 2 times the measured one, and it was far too high for a ferromagnetic iodide."}, "notes": ["These values belong to the calculated collinear order, which may well not be the real one, and another order would have others.", "The couplings are from the energies of collinear orders, with the relaxed crystal held. 10 runs were made, in cells of up to 24 atoms. The k-meshes have 72 to 100 points.", "The model leaves out anisotropy, which can hold a collinear order against a small gain.", "The Curie–Weiss temperature is much rougher than an ordering temperature, and can have the wrong sign where couplings compete.", "A coupling's neighbours are the number of such pairs that an atom of its first site has, on average.", "With the same couplings, quantum spins S would have mean-field and Curie–Weiss temperatures (S + 1)/S times as large as these classical ones.", "With a U the couplings and magnons may still be too strong. Classical spins order too low, which can hide that in the temperature.", "The remaining notes are on the crystal's structure and ground state.", "r²SCAN+U can choose the wrong magnetic order, or give one to a crystal that really has none."], "caution": "Some of these results are doubtful; see the notes after them.", "structure": {"cell": {"a": 7.754, "b": 5.186, "c": 6.99, "beta": 93.07}, "sites": [["Ca", "2a", 0, 0, 0], ["Cr", "2c", 0, 0, 0.5], ["P", "4i", 0.3665, 0, 0.7227], ["O", "4i", 0.2345, 0, 0.5476], ["O", "4i", 0.292, 0, 0.9164], ["O", "8j", 0.0221, 0.2539, 0.2971]], "relaxed_in": "r²SCAN+U (U = 1 eV on Cr)", "starting_structure": "a calculated one from the Alexandria database"}, "values": {"curie_temperature_K": null, "mean_field_temperature_K": null, "curie_weiss_temperature_K": 24, "model_keeps_the_order": false, "magnon_bandwidth_meV": null, "mean_spins_with_what_they_induce_μB": {"Cr": 2.0}, "chief_couplings": [{"pair": "Cr–Cr", "distance_Å": 4.66, "neighbours": 4, "J_meV": 2.64}, {"pair": "Cr–Cr", "distance_Å": 5.19, "neighbours": 2, "J_meV": -2.1}, {"pair": "Cr–Cr", "distance_Å": 6.99, "neighbours": 2, "J_meV": -0.03}, {"pair": "Cr–Cr", "distance_Å": 8.23, "neighbours": 4, "J_meV": 0.0}, {"pair": "Cr–Cr", "distance_Å": 8.7, "neighbours": 4, "J_meV": -0.01}]}, "ground_state": {"method": "r²SCAN+U", "program": "dft", "energy_above_hull_meV_per_atom": 13, "magnetic_order": "ferromagnetic", "kind_of_order_is_decided_in_this_method": false}, "notes_on_the_results": {"notes": ["They are fitted to E = −Σ J e·e over pairs of unit vectors, so a positive J favours parallel spins. There are 5 couplings, out to 8.7 Å, which take in those of longer bonds. The fit has no separate term for 2 bonds within that reach. They have as many terms as there are energies, so nothing tests the fit.", "All of one atom's couplings add up to: Cr +6.26 meV.", "Cooled in UppASD, the model ends in a spiral or canted state, 0.65 meV per spin below this order. That gain is 17.1% of the cooled state's energy. In that state the Cr–Cr pairs at 4.66 Å that are parallel in this order have a mean cosine of +0.62, and the Cr–Cr pairs at 5.19 Å that are parallel in this order have a mean cosine of −0.22.", "In a classical Monte Carlo (UppASD) the cooled state orders at 9.7 K, against 29 K in mean field. Since that state isn't the collinear order that was calculated, neither of its temperatures is given as a value. In one direction its order has next to no stiffness, since its layers or chains are hardly coupled or since couplings cancel, and a lone layer or chain of such spins never quite orders. So the Monte Carlo's figure is only an estimate: the temperature at which the order spreads across the finite sample that was simulated, or across one of its layers. Whether and where the real crystal orders would depend on its anisotropy and on quantum fluctuations, which are left out.", "The remaining notes are on the crystal's structure and ground state.", "The magnetic order is undecided, since the lowest states are too close to rank with confidence.", "The gap depends on the order: in r²SCAN+U and on the same k-points, another state, with opposed spins and no net moment, has a gap that is 0.29 eV wider.", "In our tests on oxides of tetravalent or pentavalent Cr, so narrow a gap in r²SCAN with a U was typically a quarter of HSE06's. So it may be several times too narrow, though the only one that we could set against measurement was too wide."]}, "run_times": {"this_property": ["r²SCAN+U single point, 10 runs (24 atoms, spin-polarised): from 11 s to 37 s (both of those: 80 k-points) on 16 vCPUs, summing to 3.3 min.", "UppASD, classical Heisenberg Monte Carlo temperature scan with the model's ground state (1 spin and 8 couplings per cell, supercells of some thousands of spins): 43 s on 16 vCPUs (AMD EPYC).", "Together these used 65 vCPU-minutes."]}}